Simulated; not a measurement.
{"formula": "Ca2Mg3Sn4", "space_group": "Cmce", "property": "plasma frequency and Fermi velocity", "method": {"name": "r²SCAN", "program": "The DFT code and BoltzTraP2 26.3.1", "known_error": "In our tests on 28 metals, its plasma frequencies missed the measured ones by 13% in the median and were mostly too high, most of all in the magnets Fe and FeSn, at 1.7 and 2.6 times the measured."}, "notes": ["BoltzTraP2 interpolated the bands from 10384 irreducible k-points. The sums over the Fermi surface are at 300 K, without spin–orbit coupling. The plasma frequency is Drude's, unscreened. All electrons are taken to have one mean free path λ, which isn't calculated. Correlations that make electrons heavier are left out."], "structure": {"cell": {"a": 6.393, "b": 17.043, "c": 8.684}, "sites": [["Ca", "8f", 0, 0.1105, 0.4127], ["Mg", "4a", 0, 0, 0], ["Mg", "8e", 0.25, 0.2821, 0.25], ["Sn", "8e", 0.25, 0.451, 0.25], ["Sn", "8f", 0, 0.1838, 0.0403]], "relaxed_in": "r²SCAN", "starting_structure": "a calculated one from the Alexandria database"}, "values": {"plasma_frequency_eV": 3.69, "rms_fermi_velocity_1e5_m_per_s": 4.9, "resistivity_times_mean_free_path_1e-16_ohm_m2": 19.3, "lowest_plasma_frequency_eV": 2.84, "highest_plasma_frequency_eV": 4.17, "resistivity_times_mean_free_path_along_best_axis_1e-16_ohm_m2": 16.1, "resistivity_times_mean_free_path_along_worst_axis_1e-16_ohm_m2": 29.0}, "ground_state": {"method": "r²SCAN", "program": "dft", "energy_above_hull_meV_per_atom": 123, "magnetic_order": "none"}, "notes_on_the_results": {"notes": ["The plasma frequency is 4.17 eV along a, 3.94 along c and 2.84 along b, with a root mean square of 3.69. On their own k-mesh, these sums have 0.57 states per eV and atom at the Fermi level.", "The resistivity times λ is 16.1 × 10⁻¹⁶ Ω m² along a, 16.8 along c and 29.0 along b, with a harmonic mean of 19.3."]}, "run_times": {"this_property": ["r²SCAN single point with band energies, 20 runs (18 atoms, 96 k-points): from 21 s (bands at 99 k-points) to 3.5 min (bands at 1,731 k-points) on 16 vCPUs (Intel Xeon), summing to 35 min.", "BoltzTraP2, band interpolation and Boltzmann transport, 5 runs (18 atoms): from 2 s (9 bands, 37 irreducible k-points) to 10 s (10 bands, 1,400 irreducible k-points) on 4 vCPUs (AMD EPYC), summing to 22 s.", "BoltzTraP2, band interpolation and Boltzmann transport, 2 runs (18 atoms, 10 bands): 49 s (3,962 irreducible k-points) and 5.9 min (10,384 irreducible k-points) on 32 vCPUs (Intel Xeon).", "Together these used 13 vCPU-hours."]}}